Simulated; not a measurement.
{"formula": "Pd5Cu", "space_group": "C2/m", "property": "magnetocrystalline anisotropy and orbital moments", "method": {"name": "r²SCAN with spin–orbit coupling, in the projected form, by second variation, summed by tetrahedra, without the spins' canting", "program": "dft", "known_error": "On 20 ferromagnetic metals in our tests, given their measured structures and orders, it had the measured easy direction for 16 and the anisotropy constant within a factor of two for 10, but another order can reverse its sign. r²SCAN has no unique form for spins that can tilt. On 60 random magnets with small cells, in the DFT code but with smearing, older PAW data and coarser k-meshes, the spin–orbit part in its multicollinear form, which we trust less, differed from the projected form's by a median of 21%, and had the other sign for 6."}, "notes": ["The anisotropy is for 0 K, and includes the dipolar energy. We haven't tested the orbital moments against measurements.", "An element's sites are numbered as they come in the structure."], "caution": "Some of these results are doubtful; see the notes after them.", "structure": {"cell": {"a": 4.734, "b": 8.219, "c": 4.726, "beta": 109.37}, "sites": [["Pd", "2a", 0, 0, 0], ["Pd", "4g", 0, 0.336, 0], ["Pd", "4h", 0, 0.1664, 0.5], ["Cu", "2d", 0, 0.5, 0.5]], "relaxed_in": "r²SCAN", "starting_structure": "a calculated one from the Alexandria database"}, "values": {"anisotropy_constant_MJ_per_m3": 0.079, "anisotropy_energy_meV_per_magnetic_atom": 0.0085, "easy_axis": "[1 0 0.51]", "hard_axis": "[−0.21 0 1]", "direction_is_clear_of_the_k_point_error": false, "spin_magnetisation_T": 0.21, "orbital_moments_μB": {"spins along [1 0 0.51]": {"Pd1": 0.037, "Pd2": 0.04, "Pd3": 0.04, "Cu": 0.006}, "spins along b": {"Pd1": 0.041, "Pd2": 0.039, "Pd3": 0.043, "Cu": 0.004}}}, "ground_state": {"method": "r²SCAN", "program": "dft", "energy_above_hull_meV_per_atom": 11, "magnetic_order": "ferromagnetic"}, "notes_on_the_results": {"notes": ["Spin–orbit coupling is added to the collinear state by second variation. In r²SCAN the spin moments within atomic spheres are Pd1 0.34, Pd2 0.32, Pd3 0.30, Cu 0.05 μB.", "The easiest direction comes out as [1 0 0.51]. Spins along b cost 0.0085 meV per magnetic atom more, and along [−0.21 0 1], the hardest, 0.0524. The barrier between the first two is K = 0.079 MJ/m³, to within about 0.086 from the k-points and how they are summed. K is too near its error, so which direction is easier isn't settled.", "In meV per magnetic atom, the energy along b less that along [1 0 0.51] is made of −0.0102 from spin–orbit coupling in second variation with smearing, +0.0187 from removing the smearing and +0.0000 from the dipolar fields between the atoms (without a sample's shape). Half the change in each element's spin–orbit energy is Pd −0.0131, Cu +0.0048. That splits what two elements cause together equally between them, and would add up to the first part if second order were exact. The shares leave out what removing the smearing adds, so they are at best a rough guide to which element causes the anisotropy.", "Orbital moments are means over a site's atoms, projected on orthogonalised (Löwdin) atomic orbitals, in second variation, and positive where parallel to the atom's spin.", "The anisotropy field 2|K|/M would be 0.94 T and the hardness 1.50, but no field, magnetic hardness or energy product is given as a value, since K's sign isn't settled.", "The dipolar part is summed over the spin density of the run without spin–orbit coupling. It leaves out each atom's field on itself, taking an atom to be all the points that lie nearest to it.", "In its projected form, r²SCAN sees the spin density only along the direction that is being tested, so a tilt of the spins away from that direction has no exchange field. Symmetry lets the spins cant when they lie along some of these directions. The projected form leaves out the energy of that canting, which can exceed the whole anisotropy, and reverse its sign.", "The finest k-mesh has 13,824 points. The directions' energies are summed on it by tetrahedra, which have no smearing but converge more slowly with the k-mesh. The density, the spin and orbital moments and the elements' shares have a Gaussian smearing of 0.1 eV. The PAW data and the cutoff, of 495 eV, are the defaults of the DFT code.", "The remaining notes are on the crystal's structure and ground state.", "Another structure of this formula, one from Alexandria in space group Cmmm, lies 10 meV per atom below the crystal.", "DFT often gives a metal weak moments that the real one lacks, so this one's may not be real."]}, "run_times": {"this_property": ["r²SCAN single point (6 atoms, 8×8×8 k-mesh, spin-polarised): 22 s on 8 vCPUs (Intel Xeon).", "NumPy and SciPy, dipolar sum over the spin density: 3 s on 8 vCPUs (Intel Xeon).", "r²SCAN single point with force-theorem magnetic anisotropy, continued from the converged state, 2 runs (6 atoms, 8×8×8 k-mesh, spin-polarised): 5.8 min (16×16×16 k-mesh for the non-self-consistent bands) and 9.1 min (24×24×24 k-mesh for the non-self-consistent bands) on 8 vCPUs (Intel Xeon).", "Together these used 2.0 vCPU-hours."]}}